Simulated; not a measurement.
{"material": "amorphous B₀.₇Sc₀.₃O₀.₉₁N₀.₃₉ on 4H-SiC", "family": "amorphous insulators on GaN and silicon carbide", "design": {"channel": "4H-SiC", "host": "B", "guest": "Sc", "share": 0.3, "nitrogen": 0.3}, "what": "band alignment of amorphous B₀.₇Sc₀.₃O₀.₉₁N₀.₃₉ on 4H-SiC(0001)", "method": "The line-up is the mean of 10 stacks in r²SCAN, and the insulator's edges are the median of 6 vibrating cells in dielectric-dependent PBE0. All were quenched with the learned potential PET-MAD. The channel's edges are HSE06's, with spin–orbit coupling. The code is our DFT code, but for the channel's lattice and spin–orbit shift and the permittivity, which are VASP's. The interfaces are abrupt, with no interlayer. A stack has a gap if r²SCAN gives it over 0.3 eV at its one k-point. The others are averaged in, and the barriers are unsound if they are the majority. The optical permittivity is from r²SCAN in VASP.", "check_against_measurements": {"summary": "Barriers for holes were compared with 18 photoemission values from three groups, mostly of simple oxides on GaN. A change of insulator within one group's values was 0.63 eV off, against 1.03 eV for predicting no change, but among the metal oxides alone it was hardly better than predicting no change. Barriers for electrons failed the same check (1.6 eV off, no better than no change), and oxynitrides, the interface's own dipole and the other properties are unchecked.", "properties": {"barrier for holes": {"bar": "missed, with an error in a change of 0.63 eV, where 0.5 was allowed and predicting no change gives 1.03", "least_change_taken_as_resolved": "0.65 eV"}}, "failed": {"barrier for electrons": "an error in a change of 1.63 eV, against a bar of 0.50 and 1.60 for predicting no change"}}, "known_limit": "Against 12 measured cases on GaN and SiC, ten of this method's conduction edges were within about 0.8 eV, as often high as low. MgO's was about 3 eV too low, and that of an oxide of Al and Ti 1.5 eV too high. So a change in the barrier for electrons between insulators was no better than predicting none.", "caveats": ["By our own rule, a cell is partly crystallised if its cations' strongest Bragg peak is over half a perfect crystal's. Glassy ones have 0.15 to 0.4 of it, and some lie between.", "The hybrid's gaps of these glasses can miss those of real films by about 2 eV either way. Silica's is 9.9 eV against a measured 8.9 (Afanas'ev and Stesmans, 2000), and MgO's barriers on GaN are 2.3 eV for holes and 0.1 for electrons, against a measured 1.2 and 2.8 (Supardan and colleagues, 2019)."], "percent_of_stacks_with_a_gap": 100.0, "channel_gap_ev": 3.137, "values": {"electron_barrier_ev": 1.68, "hole_barrier_ev": 1.358, "insulator_gap_ev": 6.175, "density_g_cm3": 2.349, "optical_permittivity": 3.078}, "standard_errors_of_sampling": {"electron_barrier_ev": 0.139, "hole_barrier_ev": 0.171, "insulator_gap_ev": 0.122, "density_g_cm3": 0.049, "optical_permittivity": 0.076}, "partly_crystallised_but_counted_with_the_rest": {"stacks": "0 of 10", "cells_of_the_glass": "0 of 6"}, "definitions": "The barrier for holes is the channel's valence edge less the insulator's, and that for electrons is the insulator's conduction edge less the channel's. By our own rule, the glass's valence edge passes over one filled level for every 20 anions, which in oxides usually puts it 0.2 to 0.7 eV under the highest, and with nitrogen can put it further. Its conduction edge passes over up to as many empty levels that are spread over fewer than ten atoms.", "run_times": ["r²SCAN and HSE06 on the channel's crystal in our DFT code (8 atoms): 8 s on 16 vCPUs (Intel Xeon).", "melt, quench and vibrations of the glass with PET-MAD, 6 runs (129 atoms): 2,625 to 3,085 s each on 4 vCPUs (AMD EPYC).", "r²SCAN relaxation of the glass in our DFT code, 6 runs (129 atoms): 164 to 560 s each on 16 vCPUs (AMD EPYC, Intel Xeon).", "levels of the glass in our DFT code, once with HSE06 and twice with dielectric-dependent PBE0, 6 runs (129 atoms): 253 to 499 s each on 16 vCPUs (AMD EPYC).", "melt and quench of the insulator on the channel with PET-MAD, 10 runs (303 atoms): 609 to 1,856 s each on 16 vCPUs (AMD EPYC, Intel Xeon).", "r²SCAN relaxation of the stack in our DFT code, 10 runs (399 atoms): 213 to 675 s each on 16 vCPUs (Intel Xeon)."]}